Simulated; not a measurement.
{"formula": "CoNiRh", "space_group": "P2_1/m", "property": "orbital make-up of the electronic states", "method": {"name": "r²SCAN, with Löwdin's projections of the states", "program": "our DFT code", "known_error": "In our tests on 61 crystals, our DFT code and VASP agreed within 0.05 eV on a centre and 1 point on a share nine times in ten, but another choice of orbitals often changes a share by 10 to 60% of itself, and typically moves a centre by 0.1 eV, or by 0.3 for an early metal's d and 0.7 for a metal's p."}, "notes": ["Our DFT code projects the states on free atoms' orbitals, made orthogonal by Löwdin's method, and our own script averages over energy, so counts and shares are approximate.", "A shell's centre is the mean energy of the middle 80% of its filled states, over all its element's atoms, and its marks are the means around their 10% and 90% points. Its count includes its share of the bonds, so a formally empty shell has one too.", "Energies are from the Fermi level, and states are counted down to −12 eV. A shell may have gaps between its marks, so its centre is a mean and needn't be a level. Weight in a distant band can pull a mark far out, and the centre too.", "Densities of states are of both spins, and are converged to about 5%, except beside narrow peaks and in dips. Those at the Fermi level are averaged over about 0.1 eV, so beside a steep edge they take in its tail.", "The rest of the states lies in shells that aren't named, such as most elements' outer s, or in no orbital, as between the atoms. Most metals' empty p shells aren't projected on, so their neighbours' counts and shares take in part of that weight.", "The remaining notes are on the crystal's structure and ground state.", "r²SCAN puts the magnetic metals Cr, Fe and Co too low in energy beside many of their compounds, so one that has been made can seem unstable, most of all where that element is among its competing phases.", "r²SCAN can give a metal moments that are too large, or that the real one lacks, and can choose the wrong order."], "caution": "The crystal's structure or ground state is in some doubt; see the notes after the results.", "structure": {"cell": {"a": 4.406, "b": 2.608, "c": 6.433, "beta": 104.09}, "sites": [["Co", "2e", 0.2329, 0.25, 0.4937], ["Ni", "2e", 0.0237, 0.25, 0.8324], ["Rh", "2e", 0.4786, 0.25, 0.1782]], "relaxed_in": "r²SCAN", "starting_structure": "a calculated one from the Alexandria database"}, "values": {"filled_shells": {"Co 3d": {"electrons_per_atom": 7.7, "centre_eV": -2.99, "lower_mark_eV": -5.1, "upper_mark_eV": -0.9}, "Ni 3d": {"electrons_per_atom": 8.8, "centre_eV": -2.31, "lower_mark_eV": -4.3, "upper_mark_eV": -0.8}, "Rh 4d": {"electrons_per_atom": 8.3, "centre_eV": -3.1, "lower_mark_eV": -5.4, "upper_mark_eV": -0.7}}, "states_at_the_fermi_level_per_eV_per_atom": 0.94, "mean_states_per_eV_per_atom_in_ranges_from_the_fermi_level": {"−1.5 to 0 eV": 1.43, "−0.3 to 0 eV": 0.93, "0 to 0.3 eV": 0.98, "0 to 1.5 eV": 0.98}, "shares_at_the_fermi_level_percent": {"Co 3d": 34, "Ni 3d": 33, "Rh 4d": 26, "the rest": 8}, "states_at_the_fermi_level_per_eV_per_atom_of_its_element": {"Co 3d": 0.95, "Ni 3d": 0.93, "Rh 4d": 0.72}}, "ground_state": {"method": "r²SCAN", "program": "our DFT code", "energy_above_hull_meV_per_atom": 41, "magnetic_order": "ferromagnetic"}, "notes_on_the_results": {"notes": ["Within 1.5 eV of the Fermi level the density of states, per eV and atom and averaged over about 0.1 eV, is highest (2.05) at −1.30 eV. Within 1.5 eV of the Fermi level it is lowest (0.36) at the upper end of that range.", "The remaining notes are on the crystal's structure and ground state.", "The ground state leaves out spin–orbit coupling, which is strong on Rh, and can change or remove the moments, and with them the order and any gap."]}, "run_times": {"this_property": ["Our DFT code, r²SCAN single point with density of states (6 atoms, 672 k-points, 4,125-point k-mesh for the density of states, spin-polarised): 47 s on 16 vCPUs (AMD EPYC)."]}}